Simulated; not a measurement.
{"formula": "ScHfCuZn", "space_group": "P4mm", "property": "plasma frequency and Fermi velocity", "method": {"name": "r²SCAN", "program": "The DFT code and BoltzTraP2 26.3.1", "known_error": "In our tests on 28 metals, its plasma frequencies missed the measured ones by 13% in the median and were mostly too high, most of all in the magnets Fe and FeSn, at 1.7 and 2.6 times the measured."}, "notes": ["BoltzTraP2 interpolated the bands from 264 irreducible k-points. The sums over the Fermi surface are at 300 K, without spin–orbit coupling. The plasma frequency is Drude's, unscreened. All electrons are taken to have one mean free path λ, which isn't calculated. Correlations that make electrons heavier are left out."], "structure": {"cell": {"a": 3.231, "c": 6.697}, "sites": [["Sc", "1a", 0, 0, 0], ["Hf", "1a", 0, 0, 0.4842], ["Cu", "1b", 0.5, 0.5, 0.2471], ["Zn", "1b", 0.5, 0.5, 0.7384]], "relaxed_in": "r²SCAN", "starting_structure": "a calculated one from the Alexandria database"}, "values": {"plasma_frequency_eV": 3.48, "rms_fermi_velocity_1e5_m_per_s": 3.19, "resistivity_times_mean_free_path_1e-16_ohm_m2": 14.4, "lowest_plasma_frequency_eV": 3.28, "highest_plasma_frequency_eV": 3.86, "resistivity_times_mean_free_path_along_best_axis_1e-16_ohm_m2": 11.2, "resistivity_times_mean_free_path_along_worst_axis_1e-16_ohm_m2": 16.9}, "ground_state": {"method": "r²SCAN", "program": "dft", "energy_above_hull_meV_per_atom": 59, "magnetic_order": "none"}, "notes_on_the_results": {"notes": ["The plasma frequency is 3.28 eV in the ab plane and 3.86 along c, with a root mean square of 3.48. On their own k-mesh, these sums have 0.80 states per eV and atom at the Fermi level.", "The resistivity times λ is 16.9 × 10⁻¹⁶ Ω m² in the ab plane and 11.2 along c, with a harmonic mean of 14.4."]}, "run_times": {"this_property": ["r²SCAN single point with band energies, 3 runs (4 atoms, 576 k-points): from 14 s (bands at 108 k-points) to 21 s (bands at 320 k-points) on 4 vCPUs (AMD EPYC), summing to 55 s.", "BoltzTraP2, band interpolation and Boltzmann transport, 2 runs (4 atoms): 5 s (4 bands, 108 irreducible k-points) and 5 s (5 bands, 264 irreducible k-points) on 4 vCPUs (AMD EPYC).", "Together these used 4.3 vCPU-minutes."]}}